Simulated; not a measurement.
{"formula": "La3GdO4Cl4", "space_group": "Pmm2", "property": "relaxed structure and formation energy", "method": {"name": "r²SCAN", "program": "dft", "known_error": "On oxides and halides in our tests, it missed measured formation enthalpies by 0.07 eV per atom and volumes by 1% on average. Its competing phases and elements may have used any of our builds. Put on one zero, their energies agreed within 0.13 meV per atom in nine of ten, but about one magnetic run in fifty ended in another state."}, "notes": ["A learned potential took the relaxation's first steps, and DFT finished it. No distortion of lower symmetry was looked for, except any that an order of spins or orbitals brings, so the crystal may be unstable against one.", "The hull is built from a list of measured and predicted phases of these elements, in the same method. Most of those were relaxed by a learned potential and then loosely by DFT, which in a few left the potential's cell as it was.", "A label such as La1 counts that element's sites, in the structure's order.", "Our list of phases has no other structure of this formula, so none was compared.", "The relaxed crystal is itself among the listed phases, one from the Materials Project.", "Its gap is called direct or indirect in the zone of the magnetic cell, which is twice as large as the crystal's primitive cell and folds its bands.", "The gap in r²SCAN is typically 20 to 30% too narrow, by our tests.", "r²SCAN can choose the wrong magnetic order, or give one to a crystal that really has none."], "caution": "Some of these results are doubtful; see the notes after them.", "structure": {"cell": {"a": 4.074, "b": 8.146, "c": 6.911}, "sites": [["La", "1a", 0, 0, 0], ["La", "2h", 0.5, 0.2521, 0.3539], ["Gd", "1b", 0, 0.5, 0.0157], ["O", "1c", 0.5, 0, 0.1777], ["O", "1d", 0.5, 0.5, 0.1731], ["O", "2g", 0, 0.256, 0.1757], ["Cl", "1a", 0, 0, 0.5461], ["Cl", "1b", 0, 0.5, 0.553], ["Cl", "2h", 0.5, 0.2553, 0.8123]], "relaxed_in": "r²SCAN", "before_relaxation": {"source": "a calculated one from the Materials Project", "space_group": "Pmm2", "cell": {"a": 4.096, "b": 8.19, "c": 6.951}, "sites": [["La", "1a", 0, 0, 0], ["La", "2h", 0.5, 0.2516, 0.352], ["Gd", "1b", 0, 0.5, 0.0153], ["O", "1c", 0.5, 0, 0.1776], ["O", "1d", 0.5, 0.5, 0.1716], ["O", "2g", 0, 0.2552, 0.1748], ["Cl", "1a", 0, 0, 0.5455], ["Cl", "1b", 0, 0.5, 0.5502], ["Cl", "2h", 0.5, 0.2528, 0.8096]]}}, "values": {"formation_energy_eV_per_atom": -3.471, "energy_above_hull_meV_per_atom": 7, "cohesive_energy_eV_per_atom": 6.17, "band_gap_eV": 4.51, "gap_is_direct": false, "least_direct_gap_eV": 4.55, "density_g_per_cm3": 5.65, "volume_Å3_per_atom": 19.11, "magnetic_order": "antiferromagnetic", "kind_of_order_is_decided_in_this_method": false, "net_moment_μB_per_formula_unit": 0.0, "dimensions_of_bonding": 3, "is_polar": true, "nearest_neighbours_Å": {"Gd–O": 2.27, "La–O": 2.38, "La–Cl": 3.14}, "neighbours": {"La1 and La2": "4 O at 2.38 to 2.41 Å and 5 Cl at 3.14 to 3.19 Å [1 more Cl at 3.74 to 3.77 Å]", "Gd": "4 O (2 at 2.27 and 2 at 2.31 Å) and 5 Cl (4 at 3.18 and 1 at 3.20 Å) [1 more Cl at 3.71 Å]", "O1": "4 La (2 at 2.38 and 2 at 2.39 Å)", "O2": "2 Gd at 2.31 Å and 2 La at 2.38 Å", "O3": "1 Gd at 2.27 Å and 3 La (2 at 2.38 and 1 at 2.41 Å)", "Cl1": "5 La (1 at 3.14 and 4 at 3.18 Å)", "Cl2": "4 La at 3.18 Å and 1 Gd at 3.20 Å", "Cl3": "3 La (1 at 3.17 and 2 at 3.19 Å) and 2 Gd at 3.18 Å"}, "shortest_distances_of_other_pairs_Å": {"La–Gd": 3.7, "La–La": 3.79}, "lowest_mixture_of_other_formulas": [{"formula": "LaOCl", "space_group": "P4/nmm", "share_of_atoms": 0.75, "formation_energy_eV_per_atom": -3.51, "structure_is_from": "the Materials Project"}, {"formula": "GdOCl", "space_group": "P4/nmm", "share_of_atoms": 0.25, "formation_energy_eV_per_atom": -3.379, "structure_is_from": "the Materials Project"}], "energy_above_that_mixture_meV_per_atom": 7}, "notes_on_the_results": {"notes": ["The lowest orders that were compared lie within 1 meV per magnetic atom of each other, so in this method the crystal would order only below about 10 K, if at all, unless other pairs of spins couple more strongly.", "Through its 4 O and 5 Cl, La1 shares faces with 2 La and 2 Gd, edges with 8 La, and corners with 4 Gd. Through its 4 O and 5 Cl, La2 shares faces with 4 La, edges with 4 La and 4 Gd, and corners with 4 La. Through its 4 O and 5 Cl, Gd shares faces with 2 La and 2 Gd, edges with 8 La, and corners with 4 La.", "The formation energy is relative to double hcp La, ferromagnetic hcp Gd, O₂ molecules and Cl₂ molecules.", "The magnetic order is undecided, since the lowest states are too close to rank with confidence.", "The gap depends on the order: in r²SCAN and on the same k-points, another state, with a net moment of 7.0 μB per formula unit, has a gap that is 0.11 eV narrower."]}, "run_times": {"relaxation_and_ground_state": ["r²SCAN single point (12 atoms, 54 k-points, spin-polarised): 3 s on one H100 GPU.", "r²SCAN single point, 3 runs (spin-polarised): from 31 s (12 atoms, 168 k-points) to 98 s (12 atoms, 192 k-points) on 4 vCPUs, summing to 3.2 min.", "r²SCAN relaxation (12 atoms, 54 k-points, spin-polarised, 6 steps): 2.2 min on 4 vCPUs (AMD EPYC 7R43).", "r²SCAN single point, 11 runs (spin-polarised, light settings): from 14 s (12 atoms, 54 k-points) to 41 s (24 atoms, 24 k-points) on 4 vCPUs, summing to 4.2 min.", "r²SCAN single point with band energies (24 atoms, 96 k-points, bands at 57 k-points, spin-polarised): 86 s on 16 vCPUs (AMD EPYC).", "r²SCAN single point with band energies (24 atoms, 96 k-points, bands at 20 k-points, spin-polarised): 4.1 min on 4 vCPUs (Intel Xeon Platinum 8175M).", "Together these used 78 vCPU-minutes and 3 s of an H100."]}}